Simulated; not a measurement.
{"formula": "Zr5RuRh2", "space_group": "Pbam", "property": "plasma frequency and Fermi velocity", "method": {"name": "r²SCAN", "program": "The DFT code and BoltzTraP2 26.3.1", "known_error": "In our tests on 28 metals, its plasma frequencies missed the measured ones by 13% in the median and were mostly too high, most of all in the magnets Fe and FeSn, at 1.7 and 2.6 times the measured."}, "notes": ["BoltzTraP2 interpolated the bands from 815 irreducible k-points. The sums over the Fermi surface are at 300 K, without spin–orbit coupling. The plasma frequency is Drude's, unscreened. All electrons are taken to have one mean free path λ, which isn't calculated. Correlations that make electrons heavier are left out."], "structure": {"cell": {"a": 5.709, "b": 11.432, "c": 4.582}, "sites": [["Zr", "2a", 0, 0, 0], ["Zr", "4g", 0.1501, 0.2664, 0], ["Zr", "4h", 0.1582, 0.62, 0.5], ["Ru", "2c", 0, 0.5, 0], ["Rh", "4h", 0.1604, 0.8868, 0.5]], "relaxed_in": "r²SCAN", "starting_structure": "a calculated one from the Alexandria database"}, "values": {"plasma_frequency_eV": 3.13, "rms_fermi_velocity_1e5_m_per_s": 2.86, "resistivity_times_mean_free_path_1e-16_ohm_m2": 15.8, "lowest_plasma_frequency_eV": 2.32, "highest_plasma_frequency_eV": 3.58, "resistivity_times_mean_free_path_along_best_axis_1e-16_ohm_m2": 12.7, "resistivity_times_mean_free_path_along_worst_axis_1e-16_ohm_m2": 26.4}, "ground_state": {"method": "r²SCAN", "program": "dft", "energy_above_hull_meV_per_atom": 80, "magnetic_order": "none"}, "notes_on_the_results": {"notes": ["The plasma frequency is 3.58 eV along c, 3.36 along a and 2.32 along b, with a root mean square of 3.13. On their own k-mesh, these sums have 0.86 states per eV and atom at the Fermi level.", "The resistivity times λ is 12.7 × 10⁻¹⁶ Ω m² along c, 13.7 along a and 26.4 along b, with a harmonic mean of 15.8."]}, "run_times": {"this_property": ["r²SCAN single point with band energies, 8 runs (16 atoms, 168 k-points): from 23 s (bands at 56 k-points) to 69 s (bands at 407 k-points) on 16 vCPUs (Intel Xeon), summing to 6.2 min.", "BoltzTraP2, band interpolation and Boltzmann transport, 4 runs (16 atoms, 12 bands): from 4 s (56 irreducible k-points) to 6 s (815 irreducible k-points) on 4 vCPUs (AMD EPYC), summing to 18 s.", "Together these used 1.7 vCPU-hours."]}}